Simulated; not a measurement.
{"material": "amorphous SiO₂/largely crystalline HfO₂ with an oxide layer of 75% Sn and 25% Ga", "family": "dipole layers between amorphous silica and largely crystalline hafnia", "design": {"dopant": "Sn", "codopant": "Ga", "share": 25}, "added_cations_1e14_per_cm2": {"Ga": 1.81, "Sn": 5.44}, "method": "Learned potentials made this structure. NEP89 quenched the two films, and PET-MAD relaxed them, and then, with every mass set to 25 u, melted the middle of the stack at 5000 K, held it at 3200 K for 4.5 ps, cooled it to 1400 K in 9 ps and then to 100 K, and relaxed it. r²SCAN at 500 eV (PAW, Γ point, dipole correction) then relaxed it for up to 12 steps, towards 0.12 eV/Å. Atoms tagged 0 stayed where the potentials put them, and those tagged 2 moved as one body. The undoped stacks' and crystalline oxides' values were calculated beforehand in the DFT code, with the same PAW files. A threshold shift is the vacuum step of a blank, which is the same stack with a layer of HfO₂, less this stack's.", "check_against_measurements": "This method missed its check: for six elements, differences between mean shifts were 0.32 V off, where 0.25 was allowed and predicting no change gives 0.44. That supports a large change's direction, and not its size. The other quantities are unchecked. No measured shift was compared for Ga. No measured shift was compared for Sn.", "limits": "There is no silicon channel, gate metal or fixed charge, and the layer was put at the interface by hand. The potentials have no explicit long-range electrostatics. PET-MAD's energies favour large dipoles more than r²SCAN's do, so it probably exaggerates differences between layers. The slab's free faces can set its gap. The melt's height is fixed by an assumed volume for each oxide, which the added thickness mostly repeats.", "note": "This is one small glass. Its step scatters from glass to glass by 0.6 to 1.2 V, depending on the layer, so only the mean of many is a prediction. A state's shares are as the DFT code divides it among the atoms, and another division would give other shares.", "zero_of_the_shifts": "The blank only adds HfO₂ to HfO₂, which should shift nothing, yet its vacuum step lies 0.26 ± 0.05 V from that of the stack with no layer, for an unknown cause. So the zero of these shifts is unsure by about that much, and those from the blank were mostly more negative than the measured ones.", "threshold_shift_of_all_cells_V": {"mean": 0.114, "standard_error": 0.069, "cells": 120, "mean_from_the_stack_with_no_layer": 0.375}, "r2SCAN": {"vacuum_step_hafnia_less_silica_eV": -2.37, "slab_gap_eV": 3.089, "highest_filled_state_shares": {"O": 0.96, "Si": 0.02, "Hf": 0.0, "Sn": 0.01, "Ga": 0.0}, "lowest_empty_state_shares": {"O": 0.57, "Si": 0.01, "Hf": 0.1, "Sn": 0.3, "Ga": 0.02}, "threshold_shift_V": 0.747, "largest_force_left_eV_per_angstrom": 0.111, "dopants": {"Ga": {"effective_coordination_number": 3.82, "oxygen_bond_angstrom": 1.844, "share_of_its_oxygens_on_Si": 0.29, "share_of_its_oxygens_on_Hf": 0.43}, "Sn": {"effective_coordination_number": 5.04, "oxygen_bond_angstrom": 2.028, "share_of_its_oxygens_on_Si": 0.26, "share_of_its_oxygens_on_Hf": 0.7}}, "Si_O_Si_bridges": 43, "oxygens_on_one_Si": 10, "O_O_bonds": 0}, "structure_from_the_learned_potentials": {"cell_angstrom": [10.5, 10.5, 29.0], "elements": "O Si O Si O O O Si Si Si Si O O O O O O O Si O O O O O O O O Si Si O O O Si Si Si Si O O O O O Si O Si Si O O Si O O O Si Si Si O O Si O O O O O O O O O O Si Si O O Si O O O O Hf O Hf O Hf O O O O O O O Hf O O O O Hf O Hf Hf Hf Hf Hf O O O O O O O O Hf Hf O O O O O O O O Hf Hf O O Hf O Hf O O Hf O Hf O Hf O O Hf O Hf O Hf Hf O Hf O O O O O O Sn O O O O Sn O Ga O Sn Sn O O Sn Sn O O Ga O", "tags": "11100011011101111000110011011101001011001111000111100000000100000100000112211211111112122112122122112222121111211122211212222222211211212212112211111111111111111111111", "positions_angstrom": [[8.903, 4.492, 12.221], [4.164, 2.997, 11.721], [6.207, 2.978, 9.087], [8.991, 2.382, 6.348], [5.299, 9.043, 7.248], [9.316, 6.219, 5.262], [2.38, 0.64, 13.049], [7.474, 0.363, 11.725], [4.609, 7.704, 7.83], [2.201, 5.172, 11.231], [5.876, 4.34, 9.89], [1.694, 0.391, 10.496], [9.418, 9.768, 7.61], [0.195, 1.848, 12.254], [7.054, 5.407, 9.732], [2.779, 6.659, 11.029], [4.478, 5.053, 9.434], [3.86, 3.095, 8.136], [1.38, 1.75, 6.707], [6.755, 5.609, 5.255], [3.089, 4.142, 12.104], [4.548, 7.816, 9.442], [10.026, 8.776, 5.261], [5.055, 3.831, 5.996], [3.695, 9.036, 11.723], [7.805, 1.389, 10.441], [8.08, 2.36, 7.702], [4.08, 7.653, 11.002], [9.775, 5.647, 11.489], [9.501, 7.2, 11.923], [10.437, 7.407, 7.46], [5.566, 3.775, 11.378], [5.292, 5.45, 5.928], [2.692, 6.386, 6.279], [2.75, 1.061, 9.474], [8.342, 5.941, 8.888], [5.244, 6.867, 11.826], [9.598, 5.577, 9.854], [0.071, 2.704, 6.621], [8.96, 0.892, 5.644], [1.988, 4.424, 9.782], [1.124, 0.518, 12.036], [0.782, 5.301, 11.937], [9.709, 8.736, 11.417], [9.948, 10.167, 6.112], [8.339, 5.241, 7.447], [8.464, 3.611, 5.429], [7.234, 1.74, 8.948], [8.267, 9.474, 11.448], [0.257, 9.632, 12.268], [4.6, 2.194, 13.076], [4.161, 2.634, 6.614], [5.199, 0.071, 7.762], [8.218, 5.172, 5.828], [0.951, 0.298, 6.109], [2.693, 2.35, 5.942], [10.4, 7.28, 5.829], [2.547, 5.174, 7.372], [3.906, 0.121, 8.741], [10.275, 8.684, 9.879], [8.208, 7.57, 8.729], [5.4, 6.366, 7.295], [3.919, 6.022, 5.245], [6.625, 0.3, 8.47], [1.715, 1.569, 8.271], [3.607, 2.047, 10.523], [4.995, 1.237, 6.636], [9.597, 8.398, 8.46], [3.162, 4.442, 8.7], [3.12, 7.67, 7.173], [1.366, 6.71, 5.428], [5.466, 6.671, 13.421], [8.053, 1.09, 13.059], [1.912, 9.721, 23.751], [1.913, 6.223, 23.755], [7.349, 2.273, 16.593], [3.956, 0.884, 19.564], [1.91, 2.721, 23.751], [3.77, 8.42, 15.872], [0.273, 6.151, 20.084], [1.558, 2.767, 18.348], [7.755, 8.253, 18.745], [2.921, 2.663, 19.862], [5.636, 4.428, 18.254], [2.85, 9.795, 19.952], [4.317, 4.474, 21.741], [7.739, 5.869, 16.277], [9.566, 4.479, 21.74], [3.062, 7.972, 23.326], [7.953, 0.538, 18.414], [10.246, 9.712, 20.023], [9.57, 7.971, 21.742], [5.382, 0.986, 17.946], [3.059, 0.972, 23.324], [6.837, 0.974, 21.938], [6.863, 6.124, 18.277], [0.476, 9.721, 22.222], [5.727, 6.223, 22.226], [6.427, 9.527, 17.912], [9.494, 7.843, 19.625], [9.563, 0.978, 21.739], [1.592, 4.474, 21.937], [9.603, 9.725, 23.69], [9.601, 2.726, 23.691], [10.253, 1.703, 17.853], [9.604, 6.223, 23.697], [6.174, 7.62, 16.918], [8.088, 4.234, 18.014], [7.734, 7.735, 15.417], [9.421, 4.398, 19.603], [6.841, 4.475, 21.935], [7.305, 3.592, 14.148], [0.301, 2.714, 20.084], [2.286, 7.065, 16.648], [4.313, 0.973, 21.741], [7.164, 6.223, 23.754], [4.354, 9.724, 23.699], [4.479, 10.377, 15.157], [8.92, 0.863, 16.436], [8.308, 0.974, 23.323], [5.548, 9.701, 20.002], [4.354, 6.221, 23.694], [8.313, 7.972, 23.325], [1.596, 7.973, 21.935], [3.059, 4.471, 23.325], [7.16, 2.725, 23.752], [6.844, 7.972, 21.937], [5.723, 2.724, 22.225], [7.162, 9.722, 23.752], [9.49, 1.06, 19.637], [9.641, 7.502, 15.119], [5.724, 9.722, 22.226], [8.202, 2.677, 19.948], [8.27, 6.069, 19.74], [0.474, 2.724, 22.222], [4.69, 2.947, 15.814], [8.311, 4.474, 23.325], [1.588, 0.972, 21.934], [4.132, 4.478, 19.583], [0.476, 6.224, 22.225], [6.988, 7.163, 13.753], [6.752, 2.61, 18.52], [4.319, 7.979, 21.744], [4.35, 2.723, 23.694], [7.514, 9.758, 16.137], [4.33, 8.975, 17.808], [4.554, 7.771, 14.228], [9.57, 2.651, 15.16], [4.231, 10.474, 13.024], [0.098, 7.574, 17.936], [0.263, 4.478, 18.031], [5.06, 5.238, 13.988], [5.92, 0.036, 11.972], [9.111, 2.736, 13.107], [5.467, 6.431, 19.886], [5.428, 3.491, 14.266], [10.254, 10.042, 16.3], [0.63, 8.322, 16.047], [4.034, 8.185, 19.715], [2.759, 4.422, 18.074], [2.985, 6.464, 19.57], [1.51, 6.089, 18.253], [8.17, 3.97, 15.898], [2.146, 9.154, 15.154], [5.403, 2.663, 20.086], [4.236, 1.329, 16.349], [2.831, 1.358, 17.623]]}, "structure_after_r2SCAN": {"cell_angstrom": [10.5, 10.5, 29.0], "elements": "O Si O Si O O O Si Si Si Si O O O O O O O Si O O O O O O O O Si Si O O O Si Si Si Si O O O O O Si O Si Si O O Si O O O Si Si Si O O Si O O O O O O O O O O Si Si O O Si O O O O Hf O Hf O Hf O O O O O O O Hf O O O O Hf O Hf Hf Hf Hf Hf O O O O O O O O Hf Hf O O O O O O O O Hf Hf O O Hf O Hf O O Hf O Hf O Hf O O Hf O Hf O Hf Hf O Hf O O O O O O Sn O O O O Sn O Ga O Sn Sn O O Sn Sn O O Ga O", "tags": "11100011011101111000110011011101001011001111000111100000000100000100000112211211111112122112122122112222121111211122211212222222211211212212112211111111111111111111111", "positions_angstrom": [[8.932, 4.41, 12.052], [4.154, 2.963, 11.696], [6.203, 2.955, 9.089], [8.991, 2.382, 6.348], [5.299, 9.043, 7.248], [9.316, 6.219, 5.262], [2.421, 0.608, 12.965], [7.514, 0.305, 11.637], [4.609, 7.704, 7.83], [2.213, 5.124, 11.242], [5.879, 4.327, 9.876], [1.742, 0.256, 10.437], [9.418, 9.768, 7.61], [0.257, 1.787, 12.064], [7.076, 5.378, 9.74], [2.816, 6.6, 11.059], [4.485, 5.048, 9.426], [3.86, 3.095, 8.136], [1.38, 1.75, 6.707], [6.755, 5.609, 5.255], [3.08, 4.087, 12.127], [4.544, 7.807, 9.435], [10.026, 8.776, 5.261], [5.055, 3.831, 5.996], [3.754, 8.922, 11.768], [7.877, 1.385, 10.409], [8.08, 2.36, 7.702], [4.124, 7.572, 10.985], [9.808, 5.617, 11.42], [9.539, 7.161, 11.872], [10.437, 7.407, 7.46], [5.552, 3.745, 11.356], [5.292, 5.45, 5.928], [2.692, 6.386, 6.279], [2.744, 1.034, 9.446], [8.342, 5.941, 8.888], [5.33, 6.754, 11.708], [9.644, 5.584, 9.792], [0.071, 2.704, 6.621], [8.96, 0.892, 5.644], [1.998, 4.393, 9.791], [1.168, 0.439, 11.956], [0.792, 5.269, 11.94], [9.742, 8.694, 11.375], [9.948, 10.167, 6.112], [8.339, 5.241, 7.447], [8.464, 3.611, 5.429], [7.245, 1.735, 8.933], [8.286, 9.406, 11.374], [0.272, 9.586, 12.26], [4.638, 2.121, 13.013], [4.161, 2.634, 6.614], [5.199, 0.071, 7.762], [8.218, 5.172, 5.828], [0.951, 0.298, 6.109], [2.693, 2.35, 5.942], [10.4, 7.28, 5.829], [2.547, 5.174, 7.372], [3.906, 0.121, 8.741], [10.324, 8.665, 9.855], [8.208, 7.57, 8.729], [5.4, 6.366, 7.295], [3.919, 6.022, 5.245], [6.625, 0.3, 8.47], [1.715, 1.569, 8.271], [3.569, 2.023, 10.514], [4.995, 1.237, 6.636], [9.597, 8.398, 8.46], [3.162, 4.442, 8.7], [3.12, 7.67, 7.173], [1.366, 6.71, 5.428], [5.674, 6.49, 13.263], [8.133, 0.989, 12.98], [2.27, 9.547, 23.466], [2.272, 6.05, 23.471], [7.627, 2.1, 16.344], [4.268, 0.7, 19.308], [2.269, 2.547, 23.467], [3.995, 8.307, 15.664], [0.644, 5.979, 19.795], [1.882, 2.592, 18.074], [8.103, 8.102, 18.517], [3.255, 2.498, 19.592], [5.973, 4.267, 18.007], [3.186, 9.606, 19.742], [4.676, 4.3, 21.457], [8.059, 5.72, 16.059], [9.925, 4.305, 21.456], [3.421, 7.798, 23.042], [8.275, 0.371, 18.147], [10.606, 9.543, 19.73], [9.929, 7.797, 21.457], [5.704, 0.811, 17.712], [3.418, 0.798, 23.039], [7.196, 0.8, 21.654], [7.203, 5.965, 18.048], [0.835, 9.548, 21.937], [6.086, 6.049, 21.941], [6.763, 9.357, 17.673], [9.844, 7.681, 19.344], [9.922, 0.804, 21.454], [1.95, 4.3, 21.652], [9.962, 9.552, 23.405], [9.96, 2.552, 23.407], [10.566, 1.54, 17.56], [9.963, 6.049, 23.413], [6.494, 7.453, 16.737], [8.406, 4.06, 17.767], [7.961, 7.559, 15.148], [9.763, 4.223, 19.325], [7.2, 4.301, 21.651], [7.458, 3.487, 13.985], [0.651, 2.538, 19.797], [2.564, 6.905, 16.371], [4.672, 0.799, 21.457], [7.523, 6.049, 23.47], [4.713, 9.55, 23.415], [4.661, 10.26, 14.962], [9.202, 0.698, 16.133], [8.667, 0.8, 23.039], [5.889, 9.525, 19.741], [4.713, 6.047, 23.41], [8.672, 7.798, 23.041], [1.955, 7.799, 21.651], [3.418, 4.297, 23.041], [7.519, 2.551, 23.468], [7.203, 7.798, 21.653], [6.082, 2.55, 21.941], [7.521, 9.548, 23.467], [9.831, 0.883, 19.338], [9.865, 7.344, 14.831], [6.083, 9.548, 21.942], [8.555, 2.502, 19.686], [8.636, 5.9, 19.481], [0.833, 2.55, 21.938], [4.934, 2.824, 15.716], [8.67, 4.3, 23.04], [1.947, 0.799, 21.65], [4.462, 4.308, 19.303], [0.835, 6.05, 21.941], [7.238, 6.867, 13.52], [7.086, 2.428, 18.282], [4.678, 7.805, 21.46], [4.709, 2.549, 23.409], [7.784, 9.593, 15.875], [4.632, 8.84, 17.572], [4.912, 7.639, 14.138], [9.804, 2.54, 14.887], [4.279, 10.456, 12.902], [0.389, 7.378, 17.632], [0.581, 4.31, 17.735], [5.192, 5.101, 13.87], [5.95, 0.03, 11.833], [9.178, 2.644, 12.879], [5.802, 6.255, 19.644], [5.593, 3.372, 14.139], [10.534, 9.869, 16.042], [0.87, 8.139, 15.736], [4.365, 8.012, 19.448], [3.075, 4.25, 17.808], [3.333, 6.3, 19.252], [1.83, 5.914, 17.959], [8.431, 3.817, 15.68], [2.376, 8.946, 14.822], [5.734, 2.486, 19.818], [4.53, 1.176, 16.166], [3.118, 1.123, 17.418]]}, "run_times": ["melt and quench of 2 cells with the learned potential PET-MAD, 64 runs (167 atoms): 2,105 to 6,058 s each on 4 vCPUs (AMD EPYC, Intel Xeon).", "r²SCAN relaxation, 128 runs (167 atoms): 113 to 1,350 s each on 16 vCPUs (AMD EPYC, Intel Xeon).", "HSE06 single point, 4 runs (167 atoms): 551 to 1,048 s each on 16 vCPUs (Intel Xeon)."]}